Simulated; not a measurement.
{"formula": "CH10Cl3MnNO2", "space_group": "P2_1/c", "property": "effective masses", "method": {"name": "r²SCAN+U+rVV10 without spin–orbit coupling or phonons, as the bare bands' conductivity masses, averaged over each edge's carriers at 300 K", "program": "The DFT code and BoltzTraP2 26.3.1"}, "notes": ["A carrier's mass is the harmonic mean over directions.", "The distance to the next band is the least at one k-point, among the states within 0.1 eV of the edge.", "The moments are held in their order, which a real crystal may have lost at 300 K. Another order, even of nearly the same energy, can halve or double a heavy mass.", "Values are capped at 50 mₑ. A heavier mass is only rough, and the interpolation's noise can make it far too light.", "These masses can depend strongly on the U, and with the same U two codes differed by a quarter in one of our tests. Real carriers in such a crystal may hop as small polarons, which are left out.", "Coordinates of k are in the reciprocal axes of the conventional cell.", "The remaining notes are on the crystal's structure and ground state.", "In our tests on oxides of divalent Mn or Ni, the gap in r²SCAN with a U was mostly too narrow, by up to 1.8 eV.", "r²SCAN+U+rVV10 can choose the wrong magnetic order, or give one to a crystal that really has none."], "caution": "Some of these results are doubtful; see the notes after them.", "structure": {"cell": {"a": 7.688, "b": 8.988, "c": 11.375, "beta": 90.06}, "sites": [["N", "4e", 0.0673, 0.1692, 0.2907], ["H", "4e", 0.0262, 0.6218, 0.2626], ["H", "4e", 0.0845, 0.1833, 0.9337], ["H", "4e", 0.1021, 0.6597, 0.6575], ["H", "4e", 0.1449, 0.086, 0.324], ["H", "4e", 0.0909, 0.6868, 0.0598], ["H", "4e", 0.1434, 0.235, 0.2377], ["H", "4e", 0.3195, 0.0099, 0.05], ["H", "4e", 0.297, 0.6694, 0.8759], ["H", "4e", 0.3389, 0.1744, 0.0917], ["H", "4e", 0.3222, 0.5229, 0.9485], ["Mn", "4e", 0.4659, -0.0045, 0.7513], ["C", "4e", 0.0159, 0.7402, 0.6161], ["O", "4e", 0.3334, 0.0721, 0.12], ["O", "4e", 0.3178, 0.5619, 0.8682], ["Cl", "4e", 0.238, 0.0861, 0.6103], ["Cl", "4e", 0.2383, 0.602, 0.3893], ["Cl", "4e", 0.4896, 0.2533, 0.3508]], "relaxed_in": "r²SCAN+U+rVV10 (U = 1.7 eV on Mn)", "starting_structure": "a calculated one from the Materials Project"}, "values": {"electron_mass_mₑ": 0.58, "electron_masses_by_direction_mₑ": {"along b": 0.49, "at 17° from [101]": 0.54, "at 4° from [10−1]": 0.77}, "electron_density_of_states_mass_mₑ": 0.57, "effective_density_of_conduction_states_at_300_K_per_cm3": 1.1e+19, "conduction_bottom_at": "Γ", "distance_to_the_next_conduction_band_of_its_spin_eV": 0.2, "hole_mass_mₑ": "over 50", "hole_masses_by_direction_mₑ": {"at 7° from the normal to the bc plane": "over 50", "at 7° from c": "over 50", "along b": "over 50"}, "hole_density_of_states_mass_mₑ": 25, "effective_density_of_valence_states_at_300_K_per_cm3": 3.1e+21, "valence_top_at": "zone-boundary point k = (0, 0, 0.5)", "distance_to_the_next_valence_band_of_its_spin_eV": 0.0}, "ground_state": {"method": "r²SCAN+U+rVV10", "program": "dft", "energy_above_hull_meV_per_atom": 24, "magnetic_order": "antiferromagnetic"}, "notes_on_the_results": {"notes": ["The valence band comes within 0.02 eV of its top at Γ too.", "Holes, whose edge lies at the zone-boundary point k = (0, 0, 0.5): 80 mₑ at 7° from the normal to the bc plane, 94 at 7° from c and 270 along b, with a harmonic mean of 110. Their band comes within 0.02 eV of that edge at Γ, where the gap counts as direct. Their density-of-states mass, with all bands and valleys, is 24.9 mₑ. Two bands of one spin meet at the edge, to within 5 meV."], "on_the_method": {"known_error": "We have no test on magnets or on bands as narrow as its holes', whose masses depend strongly on the functional and the U, and whose real carriers often hop as small polarons."}}, "run_times": {"this_property": ["r²SCAN+U+rVV10 single point with band energies, 5 runs (72 atoms, 60 k-points, spin-polarised): from 99 s (bands at 25 k-points) to 10 min (bands at 320 k-points) on 16 vCPUs (AMD EPYC), summing to 30 min.", "BoltzTraP2, band interpolation and Boltzmann transport (72 atoms, 20 bands, 254 irreducible k-points): 6 s on 4 vCPUs (Intel Xeon).", "Together these used 8.1 vCPU-hours."]}}